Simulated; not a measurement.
{"formula": "SrCo2F6", "space_group": "P-31m", "property": "magnetic ordering temperature, exchange couplings and magnons", "method": {"name": "r²SCAN+U (U = 2.3 eV on Co) fit to collinear orders' energies, with a classical Monte Carlo", "program": "The DFT code and UppASD 6.0.2", "known_error": "On oxides and fluorides with a U it was mostly too low, and came within a quarter of the measured ordering temperature for 7 of 9 in our first test but only 1 of 11 in a second, where it gave 0.1 to 2 times the measured one, and it was far too high for a ferromagnetic iodide."}, "notes": ["These values belong to the calculated collinear order, which may well not be the real one, and another order would have others.", "The couplings are from the energies of collinear orders, with the relaxed crystal held. 13 runs were made, in cells of up to 18 atoms. The k-meshes have 36 to 81 points.", "The model leaves out anisotropy, which can hold a collinear order against a small gain.", "The Curie–Weiss temperature is much rougher than an ordering temperature, and can have the wrong sign where couplings compete.", "A coupling's neighbours are the number of such pairs that an atom of its first site has, on average.", "With the same couplings, quantum spins S would have mean-field and Curie–Weiss temperatures (S + 1)/S times as large as these classical ones.", "With a U the couplings and magnons may still be too strong. Classical spins order too low, which can hide that in the temperature.", "The remaining notes are on the crystal's structure and ground state.", "In our tests on five chlorides and bromides, the gap in r²SCAN with a U was up to 1.5 eV too narrow. We have tested no fluoride, whose gap may be several eV too narrow.", "r²SCAN+U can choose the wrong magnetic order, or give one to a crystal that really has none."], "caution": "Some of these results are doubtful; see the notes after them.", "structure": {"cell": {"a": 5.37, "c": 5.166}, "sites": [["Sr", "1a", 0, 0, 0], ["Co", "2d", "1/3", "2/3", 0.5], ["F", "6k", 0.358, 0, 0.2881]], "relaxed_in": "r²SCAN+U (U = 2.3 eV on Co)", "starting_structure": "a calculated one from the Alexandria database"}, "values": {"curie_temperature_K": null, "mean_field_temperature_K": null, "curie_weiss_temperature_K": 18, "model_keeps_the_order": false, "magnon_bandwidth_meV": null, "mean_spins_with_what_they_induce_μB": {"Co": 3.0}, "chief_couplings": [{"pair": "Co–Co", "distance_Å": 3.1, "neighbours": 3, "J_meV": 1.52}, {"pair": "Co–Co", "distance_Å": 7.45, "neighbours": 6, "J_meV": -0.01}]}, "ground_state": {"method": "r²SCAN+U", "program": "dft", "energy_above_hull_meV_per_atom": 27, "magnetic_order": "ferromagnetic", "kind_of_order_is_decided_in_this_method": false}, "notes_on_the_results": {"notes": ["They are fitted to E = −Σ J e·e over pairs of unit vectors, so a positive J favours parallel spins. There are 6 couplings, out to 7.5 Å, which take in those of longer bonds. Of the couplings, 4 are too small to tell from none, and taken as none. The fit misses the energies by 0.02 meV per spin, where those energies span 4.6 meV per spin.", "All of one atom's couplings add up to: Co +4.52 meV.", "Cooled in UppASD, the model ends in another collinear order, 0.03 meV per spin below this order. That gain is 1.5% of the cooled state's energy. In that state the Co–Co pairs at 7.45 Å that are parallel in this order have a mean cosine of −1.00.", "In a classical Monte Carlo (UppASD) the cooled state orders at 8.0 K, against 18 K in mean field. Since that state isn't the collinear order that was calculated, neither of its temperatures is given as a value. In one direction its order has next to no stiffness, since its layers or chains are hardly coupled or since couplings cancel, and a lone layer or chain of such spins never quite orders. So the Monte Carlo's figure is only an estimate: the temperature at which the order spreads across the finite sample that was simulated, or across one of its layers. Whether and where the real crystal orders would depend on its anisotropy and on quantum fluctuations, which are left out.", "The remaining notes are on the crystal's structure and ground state.", "The magnetic order is undecided, since the lowest states are too close to rank with confidence."]}, "run_times": {"this_property": ["r²SCAN+U single point, 13 runs (spin-polarised): from 9 s (9 atoms, 81 k-points) to 38 s (18 atoms, 36 k-points) on 4 vCPUs (AMD EPYC), summing to 3.7 min.", "UppASD, classical Heisenberg Monte Carlo temperature scan with the model's ground state (2 spins and 9 couplings per cell, supercells of some thousands of spins): 26 s on 16 vCPUs (Intel Xeon).", "Together these used 22 vCPU-minutes."]}}